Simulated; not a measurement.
{"formula": "TlCl", "space_group": "Pm-3m", "property": "the optical frequencies, with the atoms that move in each", "method": {"name": "lattice dynamics at Γ, starting from the crystal as relaxed in BEEF-vdW", "program": "VASP 6.6.1", "run_in": "BEEF-vdW", "as_run": ["VASP calculated the vibrations at Γ from displacements in BEEF-vdW, for the relaxed crystal."], "in_general": "The harmonic frequencies at the zone centre of the primitive cell are calculated in the ground state's own method and magnetic order, for a metal or an insulator. They leave out the longitudinal shift, anharmonicity and the rest of the zone, so they can't show that a crystal is stable. Against 15 or more crystals' measurements, r²SCAN's and HSE06's highest frequency was typically 2 or 3% off, more if soft. Our DFT code gives the force constants, or VASP the forces on displaced atoms, from which our own scripts take them. The scripts impose the crystal's symmetry and the acoustic sum rule, and find the modes."}, "notes": ["VASP calculated the vibrations at Γ from displacements in BEEF-vdW, for the relaxed crystal."], "values": {"lowest_optical_vibration_at_Γ_in_cm⁻¹": 23, "highest_vibration_at_Γ_without_the_longitudinal_shift_in_cm⁻¹": 23}, "structure": {"cell": {"a": 3.961}, "sites": [["Tl", "1a", 0, 0, 0], ["Cl", "1b", 0.5, 0.5, 0.5]], "relaxed_in": "BEEF-vdW", "starting_structure": "a measured one from the Crystallography Open Database"}, "notes_on_the_results": {"notes": ["Optical vibrations at Γ in cm⁻¹: 23 (×3). Its kinetic energy is 85% Cl and 15% Tl. In a polar crystal these are the transverse frequencies.", "Each element's frequency in cm⁻¹, if one of its atoms moved in every primitive cell, all in step, with the other atoms held, as a root mean square over sites and directions: Tl 9 and Cl 21. That leaves out the forces between an atom and its own copies, the nearest 4.0 Å away, so an atom that moved alone could be far faster. The root mean square of all the frequencies at Γ, with the three acoustic ones as zero, is 16 cm⁻¹."]}, "run_times": {"this_calculation": ["VASP, BEEF-vdW forces in one displaced cell for Γ phonons, 2 runs (2 atoms, 256 k-points): 27 to 32 s each on 16 vCPUs (Intel Xeon)."]}}